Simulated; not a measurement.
{"formula": "C7H10AgN3O3", "space_group": "P-1", "property": "orbital make-up of the electronic states", "method": {"name": "r²SCAN+rVV10, with Löwdin's projections of the states", "program": "our DFT code", "known_error": "In our tests on 61 crystals, our DFT code and VASP agreed within 0.05 eV on a centre and 1 point on a share nine times in ten, but another choice of orbitals often changes a share by 10 to 60% of itself, and typically moves a centre by 0.1 eV, or by 0.3 for an early metal's d and 0.7 for a metal's p."}, "notes": ["Our DFT code projects the states on free atoms' orbitals, made orthogonal by Löwdin's method, and our own script averages over energy, so counts and shares are approximate.", "A shell's centre is the mean energy of the middle 80% of its filled states, over all its element's atoms, and its marks are the means around their 10% and 90% points. Its count includes its share of the bonds, so a formally empty shell has one too.", "Energies are from the valence-band top, and states are counted down to −12 eV. A shell may have gaps between its marks, so its centre is a mean and needn't be a level. Weight in a distant band can pull a mark far out, and the centre too.", "The shares of the highest filled and the lowest empty state are means over any states that are degenerate with them. Those within 0.3 eV can differ, since a flatter band nearby can outweigh that state.", "The rest of the states lies in shells that aren't named, such as most elements' outer s, or in no orbital, as between the atoms. Most metals' empty p shells aren't projected on, so their neighbours' counts and shares take in part of that weight.", "The remaining notes are on the crystal's structure and ground state.", "r²SCAN+rVV10 puts Cu's and Ag's filled d levels too high, so such a compound's gap is typically 0.6 to 1.1 eV too narrow, and can close."], "caution": "Some of these results are doubtful; see the notes after them.", "structure": {"cell": {"a": 7.521, "b": 7.652, "c": 8.076, "alpha": 95.46, "beta": 110.54, "gamma": 98.13}, "sites": [["Ag", "2i", 0.1506, 0.3985, 0.079], ["C", "2i", 0.0652, 0.8472, 0.6652], ["C", "2i", 0.0744, 0.9365, 0.2108], ["C", "2i", 0.0968, 0.0956, 0.3219], ["C", "2i", 0.2457, 0.9527, 0.7607], ["C", "2i", 0.2582, 0.1105, 0.8664], ["C", "2i", 0.2461, 0.8705, 0.1943], ["C", "2i", 0.3312, 0.7564, 0.3368], ["O", "2i", 0.2146, 0.4355, 0.6536], ["O", "2i", 0.3375, 0.5951, 0.9192], ["O", "2i", 0.4834, 0.6268, 0.7312], ["N", "2i", 0.1015, 0.1635, 0.8827], ["N", "2i", 0.196, 0.5888, 0.3152], ["N", "2i", 0.3454, 0.552, 0.769], ["H", "2i", 0.0498, 0.7214, 0.5832], ["H", "2i", 0.0653, 0.613, 0.3138], ["H", "2i", 0.2065, 0.7929, 0.0614], ["H", "2i", 0.2402, 0.1738, 0.3958], ["H", "2i", 0.2494, 0.527, 0.4241], ["H", "2i", 0.3754, 0.9098, 0.7573], ["H", "2i", 0.3569, 0.9859, 0.209], ["H", "2i", 0.3703, 0.8337, 0.4702], ["H", "2i", 0.3959, 0.1977, 0.9436], ["H", "2i", 0.4633, 0.7215, 0.3264]], "relaxed_in": "r²SCAN+rVV10", "starting_structure": "a measured one from the Crystallography Open Database"}, "values": {"filled_shells": {"Ag 4d": {"electrons_per_atom": 9.8, "centre_eV": -2.36, "lower_mark_eV": -3.8, "upper_mark_eV": -1.1}, "C 2p": {"electrons_per_atom": 2.8, "centre_eV": -5.69, "lower_mark_eV": -9.7, "upper_mark_eV": -2.3}, "O 2p": {"electrons_per_atom": 4.5, "centre_eV": -3.91, "lower_mark_eV": -9.0, "upper_mark_eV": -1.2}, "N 2p": {"electrons_per_atom": 3.1, "centre_eV": -6.21, "lower_mark_eV": -9.3, "upper_mark_eV": -2.2}, "H 1s": {"electrons_per_atom": 0.6, "centre_eV": -6.38, "lower_mark_eV": -10.3, "upper_mark_eV": -3.5}}, "shares_within_0.3_eV_of_the_valence_band_top_percent": {"Ag 4d": 49, "N 2p": 23, "O 2p": 8, "C 2p": 4, "H 1s": 2, "the rest": 14}, "shares_within_0.3_eV_of_the_conduction_band_bottom_percent": {"C 2p": 65, "N 2p": 25, "O 2p": 2, "H 1s": 1, "Ag 4d": 1, "the rest": 6}, "shares_of_the_highest_filled_state_percent": {"Ag 4d": 49, "N 2p": 24, "O 2p": 6, "C 2p": 6, "H 1s": 2, "the rest": 13}, "shares_of_the_lowest_empty_state_percent": {"C 2p": 63, "N 2p": 25, "O 2p": 3, "H 1s": 1, "Ag 4d": 1, "the rest": 7}}, "ground_state": {"method": "r²SCAN+rVV10", "program": "our DFT code", "energy_above_hull_meV_per_atom": 353, "magnetic_order": "none"}, "notes_on_the_results": {"notes": ["What a shell has below the lowest energy that is counted, as in the 2s bands of N, O and F, is left out, so its count can be short. That limit may run through a band here, so the marks and centres of H 1s may depend on it.", "The remaining notes are on the crystal's structure and ground state.", "Its volume ends 6% smaller than in the measured structure from which it began. The calculation leaves out thermal and zero-point expansion."]}, "run_times": {"this_property": ["Our DFT code, r²SCAN+rVV10 single point with density of states (48 atoms, 4×4×4 k-mesh, 8×8×8 k-mesh for the density of states): 2.0 min on 16 vCPUs (AMD EPYC)."]}}